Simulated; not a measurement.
{"formula": "Gd2SiO5", "space_group": "P2_1/c", "property": "refractive index and optical absorption", "method": {"name": "r²SCAN by independent particles, moved to HSE06's gap, without excitons, local fields, phonons or spin–orbit coupling", "program": "dft", "known_error": "We have no test on magnets, and in our tests on 54 other crystals with direct gaps over 1.2 eV, it missed the refractive index measured below the gap by 3% on average."}, "notes": ["In a magnet one shift for all transitions is crude, and those within an ion's own shell, which colour many such crystals, are missing. r²SCAN misplaces the f levels of Gd, so the transitions from or to them are unreliable.", "The onsets share the error of HSE06's gap. In our tests on 19 crystals other than halides to which it gave over 6 eV, HSE06 missed the measured gap, mostly an edge of absorption, by 0.65 eV on average, and was usually too narrow.", "Coordinates of k are in the reciprocal axes of the conventional cell.", "The remaining notes are on the crystal's structure and ground state.", "The gap in r²SCAN is typically 20 to 30% too narrow, by our tests.", "r²SCAN can choose the wrong magnetic order, or give one to a crystal that really has none."], "caution": "The crystal's structure or ground state is in some doubt; see the notes after the results.", "values": {"refractive_index_at_long_wavelengths": 1.84, "electronic_permittivity": 3.39, "refractive_index_at_589_nm": 1.86, "refractive_index_at_589_nm_by_polarisation": {"at 21° from a": 1.85, "along b": 1.86, "at 39° from c": 1.88}, "birefringence_at_long_wavelengths": 0.029, "birefringence_at_589_nm": 0.03, "abbe_number": 61, "onset_of_direct_absorption_at_1_per_μm_eV": 6.68, "onset_above_band_gap_eV": 0.18, "onset_of_direct_absorption_at_10_per_μm_eV": 6.87, "direct_absorption_at_589_nm_per_μm": 0, "efficiency_of_an_ideal_solar_cell_0.5_μm_thick_by_direct_absorption_percent": 0.0}, "measured": ["Measured: refractive index 1.85 (298 K, Ce-activated).", "Measured: refractive index 1.85 (emission peak 430 nm)."], "structure": {"cell": {"a": 9.137, "b": 7.047, "c": 6.748, "beta": 107.44}, "sites": [["Gd", "4e", 0.0257, 0.1246, 0.2338], ["Gd", "4e", 0.3858, 0.1464, 0.0831], ["Si", "4e", 0.2979, 0.5867, 0.039], ["O", "4e", 0.1152, 0.637, 0.9925], ["O", "4e", 0.1165, 0.1203, 0.9479], ["O", "4e", 0.2949, 0.0695, 0.356], ["O", "4e", 0.3666, 0.0427, 0.7452], ["O", "4e", 0.404, 0.7313, 0.5494]], "relaxed_in": "r²SCAN", "starting_structure": "a calculated one from the Materials Project"}, "ground_state": {"method": "r²SCAN", "program": "dft", "energy_above_hull_meV_per_atom": 0, "magnetic_order": "antiferromagnetic", "kind_of_order_is_decided_in_this_method": false}, "notes_on_the_results": {"notes": ["Every transition is moved up by 1.84 eV, which makes the least direct gap 6.60 eV, as in HSE06. The band gap in HSE06 is 6.50 eV, and without phonons nothing is absorbed between the two.", "The transition across r²SCAN's least direct gap, at the zone-boundary point k = (0.5, 0.5, 0), is weak: its Kane energy 2|p|²/m is 0.01 eV, as a mean over polarisations. The first transition at that point whose mean Kane energy is 1 eV or more lies 2.00 eV higher.", "The polarisations' onsets lie close together: their spread, from where one reaches 1 per μm to where all do, is 0.07 eV.", "Up to 14 eV, the mean ε₂, smoothed, has peaks of 1.3 at 7.2 eV and 5.1 at 11.2 eV.", "The remaining notes are on the crystal's structure and ground state.", "The magnetic order is undecided, since the lowest states are too close to rank with confidence.", "The gap depends on the order: in r²SCAN and on the same k-points, another state, with a net moment of 3.5 μB per formula unit, has a gap that is 0.08 eV narrower."]}, "run_times": {"this_property": ["HSE06 single point with band energies (32 atoms, 18 k-points, bands at 1 k-point, spin-polarised): 6.3 min on 16 vCPUs (AMD EPYC).", "r²SCAN single point with independent-particle optics, 2 runs (32 atoms, 96 k-points, spin-polarised): 3.0 min (1 k-point for the optics, 155 empty bands) and 36 min (187 empty bands) on 16 vCPUs (AMD EPYC).", "Together these used 12 vCPU-hours."]}}